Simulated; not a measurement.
{"formula": "BN", "space_group": "P6_3/mmc", "property": "a dopant's or impurity's charge states, levels and formation energy", "of": {"defect": "interstitial Ta"}, "series": ["Guests between the atoms in BN (P6_3/mmc)", "Ta between the atoms in different crystals"], "results": {"r²SCAN+rVV10": {"method": {"name": "r²SCAN+rVV10 supercell at one k-point, searched from several starting structures in PBEsol, corrected for its size, and set against HSE06's band edges, with the energies of the states that are stable or nearly so from a larger supercell of 200 atoms", "program": "VASP 6.6.1 for the supercells and the alignment of the band edges, and our DFT code for the host's permittivities, gap in HSE06 and competing phases, with our own scripts for the search, the relaxations and the size correction", "known_error": "As it's run here, against 10 measured levels of interstitials (all in Si or Ge), this method was 0.08 eV off on average, or 7% of the gap (18% at worst), where guessing mid-gap is 27% off. Any that it didn't find in the gap (2) count as at its edge. That passed our mark. As it's run here, against 33 measured levels of 4d and 5d metals on a site (21 in Si or Ge), this method was 0.18 eV off on average, or 14% of the gap (35% at worst), and mostly too high, where guessing mid-gap is 26% off. Any that it didn't find in the gap (5) count as at its edge. That passed our mark. The tests of the method as it's run here weren't blind: the calculation, and our rules for which values count, were refined after results on those cases had been seen, though nothing was fitted to them. Formation energies were checked only for 8 interstitial 3d metals in Si, and were 0.43 eV (16%) from measured ones on average, and mostly too low.", "formation_energies": "They are VASP's, all lowered by 0.08 eV, which is our DFT code's difference from it on single points at a charge of +1, each with its own elements. That is because VASP's PAW files here are lighter."}, "values": {"host_band_gap_in_HSE06_eV": 5.51, "stable_charges": [2, 1, 0, -1], "transition_levels": [{"charges": "+2/+1", "above_valence_band_eV": 2.0, "below_conduction_band_eV": 3.51}, {"charges": "+1/0", "above_valence_band_eV": 3.0, "below_conduction_band_eV": 2.51}, {"charges": "0/-1", "above_valence_band_eV": 4.55, "below_conduction_band_eV": 0.96}], "formation_energy_with_fermi_level_at_valence_band_top_eV": {"+3": 2.18, "+2": 1.82, "+1": 3.82, "0": 6.83, "-1": 11.38}, "formation_energy_with_fermi_level_in_mid_gap_eV": 6.58, "growth_for_these_energies": {"favours_the_defect": "most", "chemical_potentials_from_elements_at_0_K_eV": {"Ta": -0.92}, "in_equilibrium_with": ["solid TaB from the Materials Project", "solid TaN from the Materials Project"]}, "unpaired_electrons": {"+2": 3, "+1": 2, "0": 1, "-1": 0}, "capture_of_a_carrier": {"charge_before": 0, "captures": "hole", "zero_phonon_line_eV": 3.0, "relaxation_energy_eV": 0.49, "mean_phonon_energy_meV": 103, "huang_rhys_factor": 4.8, "classical_barrier_to_nonradiative_capture_eV": 3.19, "emission_peak_if_radiative_eV": 2.51, "emission_width_at_300_K_eV": 0.54}}, "bader_charges": {"method": "Bader's partition of r²SCAN+rVV10's density in our DFT code, on VASP's structures and spins, in units of e. They are usually much smaller than formal charges.", "by_the_cell's_charge": {"+2": {"guest": 1.55, "nearest_neighbours": [{"element": "B", "count": 6, "mean_charge": 2.26, "in_the_perfect_crystal": 2.31}, {"element": "N", "count": 6, "mean_charge": -2.29, "in_the_perfect_crystal": -2.31}]}, "+1": {"guest": 1.28, "nearest_neighbours": [{"element": "B", "count": 6, "mean_charge": 2.21, "in_the_perfect_crystal": 2.31}, {"element": "N", "count": 6, "mean_charge": -2.3, "in_the_perfect_crystal": -2.31}]}, "0": {"guest": 1.09, "nearest_neighbours": [{"element": "B", "count": 6, "mean_charge": 2.15, "in_the_perfect_crystal": 2.31}, {"element": "N", "count": 6, "mean_charge": -2.32, "in_the_perfect_crystal": -2.31}]}, "−1": {"guest": 0.73, "nearest_neighbours": [{"element": "B", "count": 6, "mean_charge": 2.12, "in_the_perfect_crystal": 2.31}, {"element": "N", "count": 6, "mean_charge": -2.33, "in_the_perfect_crystal": -2.31}]}}}, "second_code": {"method": "Our DFT code repeated the stable states in r²SCAN+rVV10 as single points on VASP's structures and spins, with its own PAW files and its own energies of the elements. It then searched each for a lower electronic state, with the spin free and the atoms held. The structures, the band edges, any change in a larger supercell and any hydrogen-like estimate are taken from the first calculation, so those aren't checked.", "levels_above_valence_band": {"(+2/+1)": {"VASP_eV": 2.0, "dft_eV": 2.0, "difference_as_percent_of_the_gap": -0.1}, "(+1/0)": {"VASP_eV": 3.0, "dft_eV": 2.97, "difference_as_percent_of_the_gap": -0.6}, "(0/−1)": {"VASP_eV": 4.55, "dft_eV": 4.57, "difference_as_percent_of_the_gap": 0.3}}, "formation_energy_from_the_elements_in_mid_gap": {"VASP_eV": 5.74, "dft_eV": 5.66, "difference_as_percent": -1.3}, "search_by_charge": {"+2": "It found no state more than 0.05 eV lower.", "+1": "It found no state more than 0.05 eV lower.", "0": "It found no state more than 0.05 eV lower.", "−1": "It found no state more than 0.05 eV lower."}}, "g0w0": {"method": "Our DFT code ran G₀W₀ from r²SCAN, without spin–orbit coupling, on the host's own cell, with a k-mesh of 6×6×2, and on the defect's closed shells, with the supercell's 96 sites and one k-point. A closed shell's quasiparticle gives the level with the atoms held, and our own code corrects that for the cell's size, taking its charge as a point. VASP's energy of the relaxation that follows is added where an electron leaves, and subtracted where one arrives. A level that takes several electrons at once is the mean of its steps. These levels weren't converged in the cell's size or checked against measurements, and a d or f level can depend strongly on the functional from which G₀W₀ starts.", "host's_gap_eV": 6.34, "levels": {"(0/−1)": {"r²SCAN+rVV10's_level_as_percent_of_HSE06's_gap": 83, "G₀W₀'s_level_above_its_valence_band_eV": 5.05, "as_percent_of_its_gap": 80, "steps": [{"from_charge": -1, "to_charge": 0, "G₀W₀'s_level_with_the_atoms_held_eV": 4.74, "r²SCAN+rVV10's_relaxation_energy_eV": 0.32, "change_in_a_larger_supercell_eV": -0.01}]}}}}, "HSE06": {"method": {"name": "HSE06 supercell at one k-point, with the atoms relaxed from where r²SCAN+rVV10 left them after a search in PBEsol, and corrected for its size, with r²SCAN+rVV10's changes of energy in a larger supercell of 200 atoms", "program": "Our DFT code, after the semilocal runs in VASP 6.6.1, with our own scripts for the search, the relaxations and the size correction", "known_error": "As it's run here, against 9 measured levels of interstitials (all in Si or Ge), this method was 0.13 eV off on average, or 12% of the gap (28% at worst), where guessing mid-gap is 26% off. Any that it didn't find in the gap (2) count as at its edge. That missed our pass mark, since it lacked over a fifth of the levels. It gave no value for 1 more. As it's run here, against 33 measured levels of 4d and 5d metals on a site (21 in Si or Ge), this method was 0.12 eV off on average, or 10% of the gap (32% at worst), and mostly too high, where guessing mid-gap is 26% off. Any that it didn't find in the gap (6) count as at its edge. That passed our mark. The tests of the method as it's run here weren't blind: the calculation, and our rules for which values count, were refined after results on those cases had been seen, though nothing was fitted to them."}, "values": {"host_band_gap_eV": 5.51, "stable_charges": [2, 1, 0, -1], "transition_levels": [{"charges": "+2/+1", "above_valence_band_eV": 1.99, "below_conduction_band_eV": 3.52}, {"charges": "+1/0", "above_valence_band_eV": 2.99, "below_conduction_band_eV": 2.53}, {"charges": "0/-1", "above_valence_band_eV": 4.66, "below_conduction_band_eV": 0.85}], "capture_of_a_carrier": {"charge_before": 0, "captures": "hole", "zero_phonon_line_eV": 2.99, "relaxation_energy_eV": 0.5, "mean_phonon_energy_meV": 112, "huang_rhys_factor": 4.5, "classical_barrier_to_nonradiative_capture_eV": 3.1, "emission_peak_if_radiative_eV": 2.49, "emission_width_at_300_K_eV": 0.56}}}, "DD-RSH-CAM": {"method": {"name": "DD-RSH-CAM supercell at one k-point, with the atoms relaxed from where r²SCAN+rVV10 left them after a search in PBEsol, and corrected for its size, with r²SCAN+rVV10's changes of energy in a larger supercell of 200 atoms", "program": "Our DFT code, after the semilocal runs in VASP 6.6.1, with our own scripts for the search, the relaxations and the size correction", "known_error": "As it's run here, against 9 measured levels of interstitials (all in Si or Ge), this method was 0.23 eV off on average, or 20% of the gap (54% at worst), and mostly too high, where guessing mid-gap is 26% off. Any that it didn't find in the gap (2) count as at its edge. That missed our pass mark, since it lacked over a fifth of the levels. It gave no value for 1 more. As it's run here, against 31 measured levels of 4d and 5d metals on a site (21 in Si or Ge), this method was 0.17 eV off on average, or 13% of the gap (32% at worst), and mostly too high, where guessing mid-gap is 25% off. Any that it didn't find in the gap (6) count as at its edge. That passed our mark. It gave no value for 2 more. The tests of the method as it's run here weren't blind: the calculation, and our rules for which values count, were refined after results on those cases had been seen, though nothing was fitted to them."}, "values": {"host_band_gap_eV": 6.73, "stable_charges": [3, 2, 1, 0, -1], "transition_levels": [{"charges": "+3/+2", "above_valence_band_eV": 0.14, "below_conduction_band_eV": 6.59}, {"charges": "+2/+1", "above_valence_band_eV": 2.78, "below_conduction_band_eV": 3.95}, {"charges": "+1/0", "above_valence_band_eV": 3.78, "below_conduction_band_eV": 2.95}, {"charges": "0/-1", "above_valence_band_eV": 5.46, "below_conduction_band_eV": 1.27}], "capture_of_a_carrier": {"charge_before": 0, "captures": "hole", "zero_phonon_line_eV": 3.78, "relaxation_energy_eV": 0.53, "mean_phonon_energy_meV": 115, "huang_rhys_factor": 4.6, "classical_barrier_to_nonradiative_capture_eV": 5.01, "emission_peak_if_radiative_eV": 3.25, "emission_width_at_300_K_eV": 0.59}}}}, "agreement": "The functionals r²SCAN+rVV10, HSE06 and DD-RSH-CAM agree that this defect can turn positive (a donor level) or negative (an acceptor level), but not on its charges: in r²SCAN+rVV10 and HSE06 it is stable at a charge of +2, +1, 0 and −1; in DD-RSH-CAM at +3, +2, +1, 0 and −1. A level counts here however deep it is, and needn't dope the crystal. Of the levels that can be compared, (+2/+1) differs most: r²SCAN+rVV10, HSE06 and DD-RSH-CAM put it 36%, 36% and 41% of the way up their gaps, and differ by 5% of the gap. These results aren't independent: the hybrids start from r²SCAN+rVV10's structures and spins, or from each other's, and try no other charge, and r²SCAN+rVV10 takes HSE06's band edges.", "formation_energy_from_the_elements_in_mid_gap": {"about": "The guest comes from its element at 0 K, and any atom that it replaces returns to its own, so no compound limits their chemical potentials. The Fermi level is in the middle of HSE06's gap, and each method has its own lowest charge there. The elements have r²SCAN's structures and magnetic orders in each method, but for weak moments and moves worth under 0.05 eV, and any change that r²SCAN found in a larger supercell is added in each. Unless it's noted otherwise, the r²SCAN and rev-vdW-DF2 values are VASP's, shifted by our DFT code's difference from it on single points in r²SCAN. The HSE06 value comes from the same code and supercells as its levels, with no dispersion forces. The rev-vdW-DF2 value comes from single points in VASP on r²SCAN's structures and spins, at each charge within 0.5 eV of the lowest in r²SCAN. HSE06's and rev-vdW-DF2's formation energies haven't been checked against measurements. The charge in mid-gap is +1 in r²SCAN+rVV10, +1 in HSE06, 0 in rev-vdW-DF2. HSE06's value rests on elemental Ta, and a hybrid is poorly suited to a metal with partly filled d bands.", "r²SCAN+rVV10": {"program": "VASP, shifted towards our DFT code", "charge": 1, "energy_eV": 5.66}, "HSE06": {"program": "our DFT code", "charge": 1, "energy_eV": 5.76, "by_charge_with_fermi_level_at_valence_band_top_eV": {"+2": 1.02, "+1": 3.01, "0": 5.99, "−1": 10.65}}, "rev-vdW-DF2": {"program": "VASP, shifted towards our DFT code", "charge": 0, "energy_eV": 5.66}, "agreement": {"on_the_sign": "they agree", "spread_eV": 0.1, "spread_as_percent_of_the_mean_size": 2}}, "explaining_quantities": {"about": "These are for the first supercell, and the charges that came out stable, except those whose energy is only an estimate. Each functional relaxes from the last one's structure, and stops once it's predicted to gain under 8 meV more (16 in r²SCAN, after its first step), so distances may be a few hundredths of an Å off its own minimum, or still the last one's. One k-point can split bonds that should be equal, by as much as 6% for a soft centre in a narrow gap, and so a splitting of that size doesn't show a real distortion. A guest's move off its site may be false too. Orbitals are Kohn–Sham ones at the supercell's one k-point, which misses the band edges, and count from that functional's own valence-band top with no correction for the cell's charge, so they aren't transition levels. The nearest atoms needn't all be bonded.", "host_band_edges_on_r²SCAN+rVV10's_structure_with_the_mean_potentials_aligned": {"r²SCAN+rVV10": {"valence_band_top_eV": 0.0, "conduction_band_bottom_eV": 4.76}, "HSE06": {"valence_band_top_eV": -0.55, "conduction_band_bottom_eV": 4.96}}, "host_static_permittivity_in_r²SCAN_principal_values": [3.2, 6.3, 6.3], "r²SCAN+rVV10": {"moments_and_shares": "within VASP's atomic spheres", "by_charge": {"+2": {"nearest_atoms_Å": {"N": [2.34, 2.34, 2.34, 2.35, 2.35, 2.35], "B": [2.46, 2.46, 2.46, 2.47, 2.47, 2.47]}, "largest_move_of_a_host_atom_Å": 0.33, "the_cell's_moment_μB": 3, "moment_on_the_guest_μB": 1.78, "highest_filled_orbital": {"eV": 0.79, "percent_on_the_guest": 72}, "lowest_empty_orbital": {"eV": 2.71, "percent_on_the_guest": 63}}, "+1": {"nearest_atoms_Å": {"B": [2.33, 2.34, 2.43, 2.43, 2.44, 2.45], "N": [2.34, 2.35, 2.35, 2.35, 2.36, 2.36]}, "largest_move_of_a_host_atom_Å": 0.3, "the_cell's_moment_μB": 2, "moment_on_the_guest_μB": 1.17, "highest_filled_orbital": {"eV": 2.14, "percent_on_the_guest": 60}, "lowest_empty_orbital": {"eV": 3.06, "percent_on_the_guest": 59}}, "0": {"nearest_atoms_Å": {"B": [2.32, 2.33, 2.33, 2.33, 2.33, 2.34], "N": [2.32, 2.33, 2.33, 2.34, 2.34, 2.34]}, "largest_move_of_a_host_atom_Å": 0.2, "the_cell's_moment_μB": 1, "moment_on_the_guest_μB": 0.64, "highest_filled_orbital": {"eV": 2.56, "percent_on_the_guest": 56}, "lowest_empty_orbital": {"eV": 3.79, "percent_on_the_guest": 78}}, "-1": {"nearest_atoms_Å": {"B": [2.33, 2.33, 2.34, 2.34, 2.35, 2.35], "N": [2.38, 2.39, 2.39, 2.39, 2.4, 2.4]}, "largest_move_of_a_host_atom_Å": 0.29, "the_cell's_moment_μB": 0, "highest_filled_orbital": {"eV": 3.54, "percent_on_the_guest": 78}, "lowest_empty_orbital": {"eV": 5.16, "percent_on_the_guest": 5}}}}, "HSE06": {"moments_and_shares": "Hirshfeld's and Voronoi's, in our DFT code", "by_charge": {"+2": {"nearest_atoms_Å": {"N": [2.32, 2.32, 2.32, 2.33, 2.33, 2.33], "B": [2.43, 2.44, 2.44, 2.45, 2.45, 2.45]}, "largest_move_of_a_host_atom_Å": 0.31, "the_cell's_moment_μB": 3, "moment_on_the_guest_μB": 2.02, "highest_filled_orbital": {"eV": 0.91, "percent_on_the_guest": 54}, "lowest_empty_orbital": {"eV": 3.55, "percent_on_the_guest": 39}}, "+1": {"nearest_atoms_Å": {"N": [2.31, 2.31, 2.32, 2.32, 2.32, 2.32], "B": [2.32, 2.32, 2.4, 2.4, 2.41, 2.41]}, "largest_move_of_a_host_atom_Å": 0.26, "the_cell's_moment_μB": 2, "moment_on_the_guest_μB": 1.32, "highest_filled_orbital": {"eV": 2.39, "percent_on_the_guest": 40}, "lowest_empty_orbital": {"eV": 3.91, "percent_on_the_guest": 36}}, "0": {"nearest_atoms_Å": {"B": [2.31, 2.32, 2.32, 2.32, 2.32, 2.32], "N": [2.32, 2.32, 2.32, 2.32, 2.32, 2.32]}, "largest_move_of_a_host_atom_Å": 0.19, "the_cell's_moment_μB": 1, "moment_on_the_guest_μB": 0.71, "highest_filled_orbital": {"eV": 2.78, "percent_on_the_guest": 38}, "lowest_empty_orbital": {"eV": 4.78, "percent_on_the_guest": 44}}, "-1": {"nearest_atoms_Å": {"B": [2.29, 2.3, 2.31, 2.32, 2.32, 2.33], "N": [2.34, 2.35, 2.35, 2.36, 2.36, 2.37]}, "largest_move_of_a_host_atom_Å": 0.23, "the_cell's_moment_μB": 0, "highest_filled_orbital": {"eV": 3.89, "percent_on_the_guest": 49}, "lowest_empty_orbital": {"eV": 5.93, "percent_on_the_guest": 2}}}}, "DD-RSH-CAM": {"moments_and_shares": "Hirshfeld's and Voronoi's, in our DFT code", "by_charge": {"+3": {"nearest_atoms_Å": {"N": [2.28, 2.28, 2.28, 2.28, 2.28, 2.29], "B": [2.44, 2.45, 2.45, 2.45, 2.47, 2.48]}, "largest_move_of_a_host_atom_Å": 0.35, "the_cell's_moment_μB": 2, "moment_on_the_guest_μB": 1.47, "highest_filled_orbital": {"eV": -0.1, "percent_on_the_guest": 56}, "lowest_empty_orbital": {"eV": 2.76, "percent_on_the_guest": 58}}, "+2": {"nearest_atoms_Å": {"N": [2.31, 2.31, 2.31, 2.31, 2.32, 2.32], "B": [2.43, 2.44, 2.44, 2.44, 2.44, 2.44]}, "largest_move_of_a_host_atom_Å": 0.3, "the_cell's_moment_μB": 3, "moment_on_the_guest_μB": 2.06, "highest_filled_orbital": {"eV": 0.94, "percent_on_the_guest": 55}, "lowest_empty_orbital": {"eV": 4.81, "percent_on_the_guest": 37}}, "+1": {"nearest_atoms_Å": {"N": [2.3, 2.3, 2.3, 2.3, 2.31, 2.31], "B": [2.31, 2.32, 2.4, 2.4, 2.4, 2.4]}, "largest_move_of_a_host_atom_Å": 0.25, "the_cell's_moment_μB": 2, "moment_on_the_guest_μB": 1.34, "highest_filled_orbital": {"eV": 2.68, "percent_on_the_guest": 41}, "lowest_empty_orbital": {"eV": 5.17, "percent_on_the_guest": 34}}, "0": {"nearest_atoms_Å": {"B": [2.31, 2.32, 2.32, 2.32, 2.32, 2.32], "N": [2.32, 2.32, 2.32, 2.32, 2.32, 2.32]}, "largest_move_of_a_host_atom_Å": 0.19, "the_cell's_moment_μB": 1, "moment_on_the_guest_μB": 0.72, "highest_filled_orbital": {"eV": 3.07, "percent_on_the_guest": 38}, "lowest_empty_orbital": {"eV": 6.03, "percent_on_the_guest": 41}}, "-1": {"nearest_atoms_Å": {"B": [2.31, 2.31, 2.31, 2.31, 2.31, 2.31], "N": [2.35, 2.35, 2.35, 2.35, 2.35, 2.35]}, "largest_move_of_a_host_atom_Å": 0.23, "the_cell's_moment_μB": 0, "highest_filled_orbital": {"eV": 4.18, "percent_on_the_guest": 50}, "lowest_empty_orbital": {"eV": 7.17, "percent_on_the_guest": 2}}}}}, "structure": {"host": {"relaxed_in": "r²SCAN+rVV10", "relaxed_by": "our DFT code", "cell": {"a": 2.501, "c": 6.529}, "sites": [["B", "2c", "1/3", "2/3", 0.25], ["N", "2d", "1/3", "2/3", 0.75]], "starting_structure": "a measured one from the Crystallography Open Database"}, "defect_in_r²SCAN+rVV10": {"supercell_vectors_Å": [[3.751, -6.497, 6.529], [-7.502, 0.0, 6.529], [-5.001, -8.662, 0.0]], "the_16_nearest_atoms_from_the_guest_by_charge_Å": {"+2": [["N", -1.24, 0.72, 1.85], ["N", 0.0, -1.44, 1.85], ["N", 1.24, -0.72, -1.85], ["N", 0.0, 1.43, -1.86], ["N", 1.24, 0.72, 1.85], ["N", -1.24, -0.71, -1.86], ["B", -1.29, -0.75, 1.95], ["B", 1.3, -0.75, 1.95], ["B", 0.0, 1.49, 1.96], ["B", 1.3, 0.75, -1.96], ["B", -1.3, 0.75, -1.96], ["B", 0.0, -1.49, -1.96], ["B", -2.52, 1.46, 1.71], ["B", 2.52, -1.46, -1.72], ["B", 0.0, -2.91, 1.72], ["B", 0.0, 2.91, -1.73]], "+1": [["B", 0.0, -1.47, -1.8], ["N", 0.0, -1.43, 1.85], ["B", 0.0, 1.5, 1.8], ["N", 0.0, 1.45, -1.85], ["N", 1.25, -0.7, -1.86], ["N", -1.26, -0.7, -1.86], ["N", 1.25, 0.72, 1.86], ["N", -1.25, 0.72, 1.86], ["B", -1.29, -0.73, 1.93], ["B", 1.29, 0.75, -1.92], ["B", 1.29, -0.73, 1.93], ["B", -1.3, 0.76, -1.93], ["B", 0.0, -2.89, 1.71], ["B", 2.51, -1.44, -1.72], ["B", 0.0, 2.91, -1.7], ["B", -2.52, -1.44, -1.73]], "0": [["B", 0.01, 1.47, 1.79], ["N", -1.24, 0.71, 1.83], ["B", -1.28, -0.75, 1.79], ["B", -1.28, 0.74, -1.8], ["B", 1.29, 0.74, -1.8], ["N", 1.26, 0.71, 1.83], ["N", 0.0, 1.44, -1.84], ["B", 1.29, -0.75, 1.79], ["N", 0.01, -1.45, 1.83], ["N", -1.24, -0.73, -1.84], ["B", 0.0, -1.49, -1.8], ["N", 1.25, -0.73, -1.84], ["B", -2.5, 1.44, 1.69], ["B", 0.0, 2.89, -1.7], ["B", 2.52, 1.44, 1.7], ["B", 0.01, -2.9, 1.69]], "-1": [["B", 1.3, -0.74, 1.79], ["B", 0.02, 1.48, 1.81], ["B", -1.26, -0.74, 1.83], ["B", 1.29, 0.74, -1.8], ["B", -1.26, 0.74, -1.83], ["B", 0.02, -1.47, -1.83], ["N", -1.23, 0.72, 1.9], ["N", 0.02, -1.44, 1.9], ["N", 1.27, 0.72, 1.9], ["N", -1.23, -0.72, -1.92], ["N", 0.02, 1.44, -1.91], ["N", 1.27, -0.72, -1.91], ["B", -2.48, 1.44, 1.69], ["B", -2.48, -1.44, -1.71], ["B", 0.02, -2.88, 1.69], ["B", 0.02, 2.88, -1.7]]}}}, "notes": {"on all the methods": ["Charges from +5 to −1 were calculated, in a supercell of 96 atoms whose images lie 9.9 Å apart. There, at one mean-value k-point, away from Γ, VASP relaxed 70 defect structures with PBEsol, and then, with r²SCAN+rVV10, the best at each charge that the defect held. A relaxation stops, often at its first step in the second functional, once it is predicted to gain under 4 meV more in the first or 8 meV in the second (16 after its first step), and that gain is counted. One that runs out of steps may have up to 50 meV left. The size correction (after Kumagai and Oba) uses a static permittivity of 3.2 to 6.3 by axis. Of the structures in PBEsol, 52 began from random places, at charges of +3, +2, +1, 0 and −1. Where PBEsol left other forms near the best there, the lowest few were relaxed in r²SCAN+rVV10 too. Last, one in PBEsol began from the best structure of a nearby charge. That stage found no clearly lower state that is counted.", "Only its likeliest places and some random ones were calculated, so a lower one may have been missed.", "A guest that takes a host atom's site, and leaves that atom between the others, can count as this defect too, but the search often misses such forms. The values aren't compared with those of the two as separate defects, which may cost less.", "Only the nearest neighbours are listed, so longer bonds may be left out.", "Every value leaves out spin–orbit coupling, which in r²SCAN+rVV10 hardly changes the host's gap. It is strong in the 5d shell of Ta, so any level or spin that involves that shell is less sure.", "The host was relaxed with its symmetry kept. On a coarser k-mesh that both codes took, VASP's gap with the supercell's PAW files differs from our DFT code's in HSE06 by −0.008 eV (−0.1%), and in DD-RSH-CAM by −0.008 eV (−0.1%).", "DD-RSH-CAM's share of exact exchange comes from the electronic permittivity in r²SCAN, and wasn't made self-consistent. Fitted to the screening in the random-phase approximation on r²SCAN's bands, its inverse range is 1.42 Å⁻¹.", "The search can still miss a lower structure. In 91 settled defects of a random sample, twelve further random starting structures at each charge that they held lowered the least energy at some Fermi level by over 0.1 eV in 11, in r²SCAN's first supercell. The median of those falls was 0.4 eV (17% of the gap), and the largest 1.9 eV. Counting unstable charges too, 27 of 424 states fell by over 0.1 eV. This record's values include no such further random structures.", "To scale any error here, 0.1 eV is 1.8% of this crystal's gap in HSE06. The tests and other runs of ours that the methods' notes cite mostly used earlier builds of the programs."], "on r²SCAN+rVV10": ["Aligned by the mean electrostatic potential, HSE06's valence-band top lies 0.55 eV below r²SCAN+rVV10's, and its conduction-band bottom 0.21 eV above r²SCAN+rVV10's, whose gap is 4.76 eV with the supercell's settings. Unless it is said below, a deep level stays put while those edges move, so its depth changes by that edge's shift.", "With r²SCAN+rVV10, VASP also relaxed the states that are stable or nearly so in a larger supercell, of 200 atoms whose images lie 12.5 Å apart, and corrected them likewise. That changed their energies by −0.05 eV at +2, −0.05 eV at +1, −0.09 eV at 0 and −0.10 eV at −1. The results include those changes, while the structures and the relaxation that follows a capture are the first cell's. Any other charge takes the change of the nearest one that was repeated. Counting from the valence-band top, the first cell alone gave (+2/+1) at 2.00 eV; (+1/0) at 3.04 eV; (0/−1) at 4.56 eV.", "At a charge of +2, with three unpaired electrons and 83% of the atoms' spin on one Ta, it has 6 N at 2.34 Å and 6 B at 2.46 Å. At a charge of +1, with two unpaired electrons and 83% of the atoms' spin on one Ta, it has 6 B at 2.33 to 2.45 Å and 6 N at 2.35 Å. At a charge of 0, with one unpaired electron and 85% of the atoms' spin on one Ta, it has 6 B at 2.33 Å and 6 N at 2.33 Å. At a charge of −1, it has 6 B at 2.34 Å and 6 N at 2.39 Å.", "From its element at 0 K, whatever else that would form, it costs 0.92 eV less.", "At a charge of 0 the defect can capture a hole from the valence-band top, which frees 3.00 eV. The atoms then move, by 1.1 amu^½ Å in mass-weighted distance, and give 0.49 eV to phonons, so the emission peaks at 2.51 eV. Of that relaxation, 0.13 eV is the correction for the cell's size, mostly for the ions' polarisation beyond it. The motion and its forces are only those within the cell. By the forces that set off that motion, the phonons' mean energy is 103 meV, and so the Huang–Rhys factor is 4.8. That makes the band 0.53 eV wide at half its height in the cold, and 0.54 eV at 300 K. The two states' parabolas cross 3.2 eV up, which is the classical barrier to capture without light. Any error in HSE06's gap passes into these energies. Stiff modes rule the phonons' mean energy, so the Huang–Rhys factor is a lower bound. This isn't the light of a transition within Ta's own d or f shells, which wasn't calculated. In our tests of an earlier version of this method in GaN, emission peaks were 0.15 to 0.9 eV too low, or 4 to 26% of its gap.", "Each layer's mean position in its plane was held, since in a supercell one defect can make whole layers slide, as it couldn't in a large crystal. Where Ta has a partly filled d or f shell, its levels are less sure, since r²SCAN misplaces such a shell.", "With the Fermi level at the valence-band top, the formation energy is 6.04 eV at a charge of +5 and 3.79 eV at +4. By these runs those charges are never stable, and in a larger cell the defect may not keep them.", "N₂ is taken as no richer than at 1000 K and 1 bar, and all else is at 0 K.", "The size correction reaches 4.1 eV in the first supercell, so the energy at a charge of +3 and +2 is less sure. HSE06 often makes so wide a gap too narrow, by a few tenths of an eV or, in the widest, by over 2 eV, so levels may lie further from one edge or both than is given, and one just inside the true gap may be missed. The edges' error also passes into the formation energies of charged states, and of those with a shallow or localised carrier.", "The chemical potentials rest on energies at 0 K in r²SCAN+rVV10, by our DFT code, of the elements, the host and any competing phases, each relaxed within its symmetry and searched for lower magnetic states in small cells. Those phases were picked from lists of known and predicted crystals by earlier calculations and learned potentials' estimates, so one may have been missed. Unmeasured cells that seem to be only the host with a little of the guest weren't counted."], "on HSE06": ["Our DFT code then relaxed the perfect cell and seven of the defect's structures in HSE06, on the same lattice but without dispersion forces. The perfect cell's atoms hardly moved. The valence-band top is the perfect cell's highest level, moved by HSE06's step from its k-point to the true top, and the gap of 5.5 eV is HSE06's by our DFT code.", "At each structure's end our DFT code searched for a lower electronic state, with the net spin free. The atoms were held in that search, so it can miss a state that is lower only once they have moved. For the states that count it found none more than 0.03 eV lower.", "With r²SCAN+rVV10, VASP also relaxed the states that are stable or nearly so in a larger supercell, of 200 atoms whose images lie 12.5 Å apart, and corrected them likewise. That changed their energies by −0.05 eV at +2, −0.05 eV at +1, −0.09 eV at 0 and −0.10 eV at −1. HSE06 wasn't run in that cell, and its energies at those charges are given the same changes. Any other charge takes the change of the nearest one that was repeated.", "As the Fermi level rises through the gap, the defect's charge goes from +2 to +1, then 0, then −1. (+2/+1) lies 1.99 eV above the valence-band top and 3.52 eV below the conduction-band bottom. (+1/0) lies 2.99 eV above the valence-band top and 2.53 eV below the conduction-band bottom. (0/−1) lies 4.66 eV above the valence-band top and 0.85 eV below the conduction-band bottom.", "Counting from the valence-band top, the study from r²SCAN+rVV10's energies, in the same gap, has (+2/+1) at 2.00 eV; (+1/0) at 3.00 eV; (0/−1) at 4.55 eV.", "At a charge of +2, with three unpaired electrons and 67% of the atoms' spin on one Ta, it has 6 N at 2.32 Å and 6 B at 2.44 Å. At a charge of +1, with two unpaired electrons and 66% of the atoms' spin on one Ta, it has 6 N at 2.32 Å and 6 B at 2.32 to 2.41 Å. At a charge of 0, with one unpaired electron and 72% of the atoms' spin on one Ta, it has 6 B at 2.32 Å and 6 N at 2.32 Å. At a charge of −1, it has 6 B at 2.29 to 2.33 Å and 6 N at 2.34 to 2.37 Å.", "The defect's own relaxation in HSE06 gained 0.03 eV at +5, 0.04 eV at +4, 0.04 eV at +3, 0.04 eV at +2, 0.05 eV at +1, 0.02 eV at 0 and 0.06 eV at −1.", "At a charge of 0 the defect can capture a hole from the valence-band top, which frees 2.99 eV. The atoms then move, by 0.9 amu^½ Å in mass-weighted distance, and give 0.50 eV to phonons, so the emission peaks at 2.49 eV. Of that relaxation, 0.13 eV is the correction for the cell's size, mostly for the ions' polarisation beyond it. The motion and its forces are only those within the cell. By the forces that set off that motion, the phonons' mean energy is 112 meV, and so the Huang–Rhys factor is 4.5. That makes the band 0.56 eV wide at half its height in the cold, and 0.56 eV at 300 K. The two states' parabolas cross 3.1 eV up, which is the classical barrier to capture without light. Any error in HSE06's gap passes into these energies. Stiff modes rule the phonons' mean energy, so the Huang–Rhys factor is a lower bound. This isn't the light of a transition within Ta's own d or f shells, which wasn't calculated. This hybrid's light, as it's calculated here, wasn't checked against measurement.", "Each layer's mean position in its plane was held, since in a supercell one defect can make whole layers slide, as it couldn't in a large crystal. Where Ta has a partly filled d or f shell, its levels are less sure, since its starting structures and spins come from semilocal functionals, and a hybrid too can misplace such a shell.", "HSE06 often makes so wide a gap too narrow, by a few tenths of an eV or, in the widest, by over 2 eV, so levels may lie further from one edge or both than is given, and one just inside the true gap may be missed."], "on DD-RSH-CAM": ["Our DFT code then relaxed the perfect cell and seven of the defect's structures in DD-RSH-CAM, on the same lattice but without dispersion forces. The perfect cell's atoms hardly moved. The valence-band top is the perfect cell's highest level, moved by DD-RSH-CAM's step from its k-point to the true top, and the gap of 6.7 eV is DD-RSH-CAM's by our DFT code. DD-RSH-CAM's share of exact exchange falls from 100% at short range to 26% at long range, which is the inverse of the crystal's electronic permittivity, and is half way between at 0.3 Å.", "At each structure's end our DFT code searched for a lower electronic state, with the net spin free. The atoms were held in that search, so it can miss a state that is lower only once they have moved. For the states that count it found none more than 0.03 eV lower.", "With r²SCAN+rVV10, VASP also relaxed the states that are stable or nearly so in a larger supercell, of 200 atoms whose images lie 12.5 Å apart, and corrected them likewise. That changed their energies by −0.05 eV at +2, −0.05 eV at +1, −0.09 eV at 0 and −0.10 eV at −1. DD-RSH-CAM wasn't run in that cell, and its energies at those charges are given the same changes. Any other charge takes the change of the nearest one that was repeated.", "As the Fermi level rises through the gap, the defect's charge goes from +3 to +2, then +1, then 0, then −1. (+3/+2) lies 0.14 eV above the valence-band top and 6.59 eV below the conduction-band bottom. (+2/+1) lies 2.78 eV above the valence-band top and 3.95 eV below the conduction-band bottom. (+1/0) lies 3.78 eV above the valence-band top and 2.95 eV below the conduction-band bottom. (0/−1) lies 5.46 eV above the valence-band top and 1.27 eV below the conduction-band bottom.", "Counting from the valence-band top, the study from r²SCAN+rVV10's energies, in HSE06's gap of 5.5 eV, has (+2/+1) at 2.00 eV; (+1/0) at 3.00 eV; (0/−1) at 4.55 eV. That puts (+2/+1) 3.51 eV, (+1/0) 2.51 eV and (0/−1) 0.96 eV below HSE06's conduction-band bottom.", "At a charge of +3, with two unpaired electrons and 73% of the atoms' spin on one Ta, it has 6 N at 2.28 Å and 6 B at 2.44 to 2.48 Å. At a charge of +2, with three unpaired electrons and 69% of the atoms' spin on one Ta, it has 6 N at 2.31 Å and 6 B at 2.44 Å. At a charge of +1, with two unpaired electrons and 67% of the atoms' spin on one Ta, it has 6 N at 2.30 Å and 6 B at 2.31 to 2.40 Å. At a charge of 0, with one unpaired electron and 73% of the atoms' spin on one Ta, it has 6 B at 2.32 Å and 6 N at 2.32 Å. At a charge of −1, it has 6 B at 2.31 Å and 6 N at 2.35 Å.", "The defect's own relaxation in DD-RSH-CAM gained 0.07 eV at +5, 0.06 eV at +4, 0.06 eV at +3, 0.05 eV at +2, 0.06 eV at +1, 0.02 eV at 0 and 0.08 eV at −1.", "At a charge of 0 the defect can capture a hole from the valence-band top, which frees 3.78 eV. The atoms then move, by 0.8 amu^½ Å in mass-weighted distance, and give 0.53 eV to phonons, so the emission peaks at 3.25 eV. Of that relaxation, 0.14 eV is the correction for the cell's size, mostly for the ions' polarisation beyond it. The motion and its forces are only those within the cell. By the forces that set off that motion, the phonons' mean energy is 115 meV, and so the Huang–Rhys factor is 4.6. That makes the band 0.58 eV wide at half its height in the cold, and 0.59 eV at 300 K. The two states' parabolas cross 5.0 eV up, which is the classical barrier to capture without light. Any error in DD-RSH-CAM's gap passes into these energies. Stiff modes rule the phonons' mean energy, so the Huang–Rhys factor is a lower bound. This isn't the light of a transition within Ta's own d or f shells, which wasn't calculated. This hybrid's light, as it's calculated here, wasn't checked against measurement.", "Each layer's mean position in its plane was held, since in a supercell one defect can make whole layers slide, as it couldn't in a large crystal. Where Ta has a partly filled d or f shell, its levels are less sure, since its starting structures and spins come from semilocal functionals, and a hybrid too can misplace such a shell. That near the valence-band top, and at so high a charge, (+3/+2) may not lie in the gap at all, given the error of the correction for the cell's size."]}, "run_times": ["HSE06 single point, with a search for lower states, in our DFT code (96 atoms): 127 s on 8 vCPUs (AMD EPYC).", "HSE06 relaxation, with a search for lower states, in our DFT code (96 atoms): 59 s on 8 vCPUs (AMD EPYC).", "HSE06 band edges of the host in our DFT code (4 atoms): 4 s on 16 vCPUs (AMD EPYC).", "HSE06 relaxation, with a search for lower states, in our DFT code, 7 runs (97 atoms): 16 to 27 s each on one H200.", "DD-RSH-CAM single point, with a search for lower states, in our DFT code (96 atoms): 214 s on 8 vCPUs (AMD EPYC).", "DD-RSH-CAM relaxation, with a search for lower states, in our DFT code (96 atoms): 92 s on 8 vCPUs (AMD EPYC).", "DD-RSH-CAM band edges of the host in our DFT code (4 atoms): 5 s on 16 vCPUs (AMD EPYC).", "DD-RSH-CAM relaxation, with a search for lower states, in our DFT code, 7 runs (97 atoms): 23 to 67 s each on one H200.", "HSE06 single point, with a search for lower states, in our DFT code (97 atoms): 22 s on one H200.", "DD-RSH-CAM single point, with a search for lower states, in our DFT code (97 atoms): 42 s on one H200.", "HSE06 single point of a reference in our DFT code (1 atoms): 34 s on 8 vCPUs (AMD EPYC).", "r²SCAN+rVV10 single point, with a search for lower states, in our DFT code, 5 runs (96 to 97 atoms): 48 to 83 s each on 8 vCPUs (AMD EPYC, Intel Xeon).", "r²SCAN+rVV10 single point of a reference in our DFT code (1 atoms): 4 s on 8 vCPUs (AMD EPYC).", "G₀W₀ of the host in our DFT code (4 atoms): 4 s on 32 vCPUs (AMD EPYC).", "G₀W₀ of a doped supercell in our DFT code (97 atoms): 37 s on 16 vCPUs (AMD EPYC)."]}